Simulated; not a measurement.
{"formula": "BaNiC2", "space_group": "Amm2", "property": "electric field gradients and quadrupole couplings", "method": {"name": "r²SCAN", "program": "our DFT code", "known_error": "In our tests on 74 crystals, 83 quadrupole couplings of various elements lay typically 10% from the measured ones, and within 25% four times in five, though small ones can be far off."}, "notes": ["The gradients are for atoms at rest. Vzz is the tensor's principal value of largest size. A coupling is the size of eQVzz/h, for the isotope's tabulated quadrupole moment Q (Stone, IAEA, INDC(NDS)-0833, 2021).", "The gradient at Ni is less sure than the known error says. In our repeats of gradients over 0.3 × 10²¹ V/m² that passed our other checks, our DFT code's and VASP's sizes differed by over a quarter at 17 of 48 sites of Ni and 12 of 44 of Ir, against 4% of all others.", "The remaining notes are on the crystal's structure and ground state.", "In an intermetallic compound, boride, carbide or silicide of a transition metal, the gap in r²SCAN can be too wide as well as too narrow."], "caution": "The crystal's structure or ground state is in some doubt; see the notes after the results.", "values": {"sites": {"Ba": {"Vzz_1e21_V_per_m2": -21.1, "asymmetry": 0.03, "Vzz_axis": "along a", "isotope": "137Ba", "quadrupole_coupling_size_MHz": 121, "highest_NQR_line_MHz": 60.3}, "Ni": {"Vzz_1e21_V_per_m2": 12.3, "asymmetry": 0.1, "isotope": "61Ni", "quadrupole_coupling_size_MHz": 48.2, "highest_NQR_line_MHz": 24.2}, "C": {"Vzz_1e21_V_per_m2": -4.58, "asymmetry": 0.6}}}, "structure": {"cell": {"a": 4.395, "b": 4.628, "c": 6.192}, "sites": [["Ba", "2a", 0, 0, 0], ["Ni", "2b", 0.5, 0, 0.3761], ["C", "4e", 0.5, 0.1431, 0.6822]], "relaxed_in": "r²SCAN", "starting_structure": "a calculated one from the Alexandria database"}, "ground_state": {"method": "r²SCAN", "program": "our DFT code", "energy_above_hull_meV_per_atom": 51, "magnetic_order": "none"}, "notes_on_the_results": {"notes": ["The remaining notes are on the crystal's structure and ground state.", "Another structure of this formula, one from our own calculations in space group P4/nmm, lies 22 meV per atom below the crystal."]}, "run_times": {"this_property": ["Our DFT code, r²SCAN single point with electric field gradients (4 atoms, 576 k-points): 9 s on 4 vCPUs (AMD EPYC)."]}}